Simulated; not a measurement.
{"formula": "NbRh4Al5", "space_group": "P4/mmm", "property": "plasma frequency and Fermi velocity", "method": {"name": "r²SCAN", "program": "The DFT code and BoltzTraP2 26.3.1", "known_error": "In our tests on 28 metals, its plasma frequencies missed the measured ones by 13% in the median and were mostly too high, most of all in the magnets Fe and FeSn, at 1.7 and 2.6 times the measured."}, "notes": ["BoltzTraP2 interpolated the bands from 156 irreducible k-points. The sums over the Fermi surface are at 300 K, without spin–orbit coupling. The plasma frequency is Drude's, unscreened. All electrons are taken to have one mean free path λ, which isn't calculated. Correlations that make electrons heavier are left out."], "values": {"plasma_frequency_eV": 3.84, "rms_fermi_velocity_1e5_m_per_s": 5.4, "resistivity_times_mean_free_path_1e-16_ohm_m2": 19.2, "lowest_plasma_frequency_eV": 3.38, "highest_plasma_frequency_eV": 4.05, "resistivity_times_mean_free_path_along_best_axis_1e-16_ohm_m2": 16.6, "resistivity_times_mean_free_path_along_worst_axis_1e-16_ohm_m2": 28.0}, "structure": {"cell": {"a": 2.962, "c": 15.836}, "sites": [["Nb", "1a", 0, 0, 0], ["Rh", "2g", 0, 0, 0.2161], ["Rh", "2g", 0, 0, 0.4056], ["Al", "1d", 0.5, 0.5, 0.5], ["Al", "2h", 0.5, 0.5, 0.1226], ["Al", "2h", 0.5, 0.5, 0.3103]], "relaxed_in": "r²SCAN", "starting_structure": "a calculated one from the Alexandria database"}, "ground_state": {"method": "r²SCAN", "program": "dft", "energy_above_hull_meV_per_atom": 16, "magnetic_order": "none"}, "notes_on_the_results": {"notes": ["The plasma frequency is 4.05 eV in the ab plane and 3.38 along c, with a root mean square of 3.84. On their own k-mesh, these sums have 0.27 states per eV and atom at the Fermi level.", "The resistivity times λ is 16.6 × 10⁻¹⁶ Ω m² in the ab plane and 28.0 along c, with a harmonic mean of 19.2."]}, "run_times": {"this_property": ["r²SCAN single point with band energies (10 atoms, 507 k-points, bands at 63 k-points): 12 s on 4 vCPUs (AMD EPYC).", "r²SCAN single point with band energies, 2 runs (10 atoms, 507 k-points): 9 s (bands at 156 k-points) and 10 s (bands at 320 k-points) on 16 vCPUs (AMD EPYC).", "BoltzTraP2, band interpolation and Boltzmann transport, 2 runs (10 atoms): 8 s (9 bands, 63 irreducible k-points) and 9 s (11 bands, 156 irreducible k-points) on 4 vCPUs (AMD EPYC).", "Together these used 7.0 vCPU-minutes."]}}